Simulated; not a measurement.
{"formula": "Ge3N4", "space_group": "P6_3/m", "property": "point defect", "of": {"defect": "Ce on Ge's site"}, "method": {"name": "r²SCAN supercell at one k-point, searched from several starting structures in PBEsol, corrected for its size, and set against HSE06's band edges", "program": "VASP 6.6.1, with our DFT code for the band edges and the permittivity, and pydefect 0.10.1 for the correction", "known_error": "Levels of a 4f shell weren't checked against measurement, but in r²SCAN Eu's lay 1.1 and 2.9 eV nearer the valence band, in two crystals, than an empirical model of spectra puts them; formation energies were 0.5 eV off for Schottky and Frenkel pairs, nearly all in halides, and a like calculation of neutral oxygen vacancies was 0.8 eV off."}, "notes": ["Charges from +4 to −4 were calculated, in a supercell of 84 atoms whose images lie 10.1 Å apart. There, at one mean-value k-point, away from Γ, VASP relaxed 33 defect structures with PBEsol, and then, with r²SCAN, the best at each charge that the defect held. A relaxation stops, often at its first step in the second functional, once it is predicted to gain under 4 meV more in the first or 8 meV in the second, and that gain is counted. One that runs out of steps may have up to 50 meV left. The size correction (after Kumagai and Oba) uses a static permittivity of 9.2 to 9.4 by axis.", "Where Ce has a partly filled d or f shell, its levels are less sure, since r²SCAN misplaces such a shell. Spin–orbit coupling is left out, though it is strong in the f shell of Ce.", "The remaining notes are on the crystal's structure and ground state.", "The gap in r²SCAN is typically 20 to 30% too narrow, by our tests."], "caution": "Some of these results are doubtful; see the notes after them.", "values": {"host_band_gap_eV": 3.7, "stable_charges": null, "transition_levels": [{"charges": "+3/+2", "above_valence_band_eV": null, "below_conduction_band_eV": null}, {"charges": "+2/+1", "above_valence_band_eV": null, "below_conduction_band_eV": null}, {"charges": "+1/0", "above_valence_band_eV": null, "below_conduction_band_eV": null}, {"charges": "0/-1", "above_valence_band_eV": 3.27, "below_conduction_band_eV": 0.43}], "formation_energy_with_fermi_level_at_valence_band_top_eV": {"+4": null, "+3": null, "+2": null, "+1": 2.1, "0": 2.65, "-1": 5.92, "-2": 10.31}, "formation_energy_with_fermi_level_in_mid_gap_eV": 2.65, "growth_for_these_energies": {"chemical_potentials_from_elements_at_0_K_eV": {"Ce": -3.31, "Ge": 0.0}, "in_equilibrium_with": ["elemental Ge", "solid Ce₃N₄ (structure by analogy)"]}, "unpaired_electrons": {"+3": null, "+2": 0, "+1": 1, "0": 0, "-1": 1}}, "structure": {"cell": {"a": 8.044, "c": 3.08}, "sites": [["Ge", "6h", 0.1714, 0.4063, 0.25], ["N", "2c", "1/3", "2/3", 0.25], ["N", "6h", 0.3306, 0.3028, 0.25]], "relaxed_in": "r²SCAN", "starting_structure": "a calculated one from the Materials Project"}, "ground_state": {"method": "r²SCAN", "program": "our DFT code", "energy_above_hull_meV_per_atom": 0, "magnetic_order": "none"}, "notes_on_the_results": {"notes": ["Aligned by the mean electrostatic potential, HSE06's valence-band top lies 0.63 eV below r²SCAN's, and its conduction-band bottom 0.33 eV above r²SCAN's, whose gap is 2.74 eV with the supercell's settings. Unless it is said below, a deep level stays put while those edges move, so its depth changes by that edge's shift.", "At a charge of 0, it has 4 N at 2.13 to 2.20 Å, where Ge had 4 N at 1.84 Å, and lies 0.3 Å off the site. At a charge of −1, with one unpaired electron and 85% of the atoms' spin on one Ce, it has 4 N at 2.21 Å, where Ge had 4 N at 1.84 Å, and lies 0.3 Å off the site. At a charge of +1, with one unpaired electron and 51% of the atoms' spin on one N, it has 4 N at 2.08 to 2.23 Å, where Ge had 4 N at 1.84 Å, and lies 0.3 Å off the site. At a charge of +3, with one unpaired electron and 55% of the atoms' spin on one N, it has 4 N at 2.15 to 2.47 Å, where Ge had 4 N at 1.84 Å (of which 1 N is now 3.49 Å away), and lies 1.7 Å off the site, and one N atom has moved 1.8 Å off its site.", "At a charge of −2 it or the atoms near it can rearrange, but the best such structure that was found misses being stable by 0.69 eV where it comes nearest: it has 4 N at 2.19 to 2.23 Å, where Ge had 4 N at 1.84 Å, and lies 0.5 Å off the site, and one N atom has moved 1.1 Å away from the defect's site.", "By these energies the crystal can't form from N₂ at 1000 K and 1 bar (−1.03 eV for N), so the growth that needs the least of that gas is taken, whether or not it is the best.", "Where this defect's charge is +4, +3, +2, −3 or −4, an atom has left its site, or a carrier lies some way off, so the defect has no clear centre. The size correction's point charge is then put at whichever of several places, among the defect's parts, makes the correction largest. One point charge describes so extended a defect only roughly, so those energies and their levels are less sure.", "The closed shell at a charge of +2 came out unstable beside a stable open one, from whose structure it wasn't started. So a lower form or spin of it may have been missed, and its energy and levels aren't settled.", "These numbers aren't settled, and are only for information. With the Fermi level at the valence-band top, the formation energy came out at 2.31 eV at a charge of +2.", "With the Fermi level at the valence-band top, the formation energy is 14.70 eV at a charge of −3 and 20.69 eV at −4. By these runs those charges are never stable, and in a larger cell the defect may not keep them.", "At a charge of +4, where it isn't stable, the last carriers may be the band's own, which only so small a cell holds near the defect. The size correction reaches 3.4 eV, so the energy at a charge of +4 and +3 is less sure. By this method, but for the move of the valence-band top to HSE06's, the last hole at a charge of +1 is bound hardly more deeply, if at all, than one that traps itself in the perfect crystal, which gains 0.29 eV with its self-interaction avoided. So it may belong or pass to the host, and that charge may not be stable. An electron that might trap itself beside it wasn't sought. Only the nearest neighbours are listed, so longer bonds may be left out. HSE06 often makes so wide a gap too narrow, by a few tenths of an eV or, in the widest, by over 2 eV, so levels may lie further from one edge or both than is given, and one just inside the true gap may be missed. The edges' error also passes into the formation energies of charged states, and of those with a shallow or localised carrier.", "At one or more charges, the potentials at the distant atoms, on which the correction for the supercell's size is aligned, disagree among themselves. So that correction is unusually uncertain there, and the values that it's likeliest to spoil aren't given.", "With two or more holes, this defect may have a lower structure than the search found, since the atoms around it can then bond or move in more ways than were tried. So the values that this is likeliest to change aren't given, and the others are for the structures that were found."]}, "run_times": {"this_property": ["Our DFT code, r²SCAN single point (14 atoms, 72 k-points): 7 s on 4 vCPUs (AMD EPYC).", "Our DFT code, HSE06 single point (14 atoms, 72 k-points): 19 s on 16 vCPUs (AMD EPYC).", "Our DFT code, r²SCAN single point with band energies (14 atoms, 160 k-points, bands at 4 k-points): 11 s on 4 vCPUs (AMD EPYC).", "Our DFT code, r²SCAN DFPT Γ-point phonons, permittivity and Born charges with their ground state (14 atoms, 144 k-points, further k-points of its own for the field's response): 40 s on 16 vCPUs (AMD EPYC).", "pydefect, finite-size charge corrections, 44 runs: 2 to 7 s each on 4 vCPUs, summing to 2.0 min.", "Its runs, timed or not, include those on the perfect crystal, and any on an element, but not those behind its hull of competing phases."]}}